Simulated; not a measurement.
{"layers_of": "Cl", "formula": "Cl", "series": "Only the coverage changes.", "face": "TiN(100)", "about": "Part of a network of reactions for the thermal atomic layer deposition of TiN on itself. The slab was cut from the crystal at rev-vdW-DF2's lattice (a = 4.230 Å), and is 6.4 Å thick, with its lowest 50% of atoms held and N and Ti outermost. In rev-vdW-DF2 it had the lowest surface energy of 6 endings with the film's own formula, of 6 low-index faces that aren't polar, each in its smallest cell. In rev-vdW-DF2's tests of this slab with Cl, CO and an adatom, a finer k-mesh than the energies' moved an energy of adsorption by up to 0.03 eV (1.4%), a wider cell (where the site was the same) by 0.010 eV (0.5%), and more held layers by 0.12 eV (6.2%), where the percentages are of those energies' mean size. Its low work function can bring the program's warning of density in the vacuum, but 7.5 Å more vacuum moved the energies of NH₃, NH₂ and Br by under 0.001 eV (0.1% of their binding). Vibrations are taken on a rigid slab, so by the reduced mass the stretch of a bond to one of its N, other than H's, can be a quarter or more too low.", "method": "Plane-wave PAW DFT in our DFT code. rev-vdW-DF2 made the structures and vibrations, from starts that learned potentials proposed, and r²SCAN+rVV10, optB88-vdW and RPBE are single points on those structures. optB88-vdW is close kin to rev-vdW-DF2, so their agreement shows little. RPBE has no dispersion, so it binds large fragments too weakly, to the slab and to each other. A star marks what is adsorbed. Energies are electronic, with no zero-point energy unless they say so. PET-MAD ran with D3 dispersion. The slab is Ti48N48, with its lowest 48 atoms held, in a cell of 1.07 nm² by 22.5 Å, with a dipole correction. Its k-mesh is 2×2 shifted for structures and 3×3 for energies, which are extrapolated from a Gaussian smearing of 0.2 eV. Each energy had a search for lower electronic states. rev-vdW-DF2's also tested for a magnet, and the other methods have spin only where it found one. Each layer is the lowest that was found with every copy whole and touching the slab, and with no atom of the slab over about 1.8 Å from its site. It has to repeat with the cell, so an order that doesn't fit is missed. Copies may not come within bonding distance, of about 1.25 single bonds, except by metal, Si or B atoms, or as bare P. Nothing here tests a layer against breaking up, or against a compound of the film.", "known_errors": ["Against 9 binding energies of H, O and small molecules on Ru, Rh and Ir, derived from measurements, the mean absolute error was 0.33 eV (29% of the mean size) in rev-vdW-DF2, 0.49 (43%) in r²SCAN+rVV10, 0.33 (29%) in optB88-vdW and 0.29 (25%) in RPBE. In rev-vdW-DF2, all of them were too strong. RPBE's error is mostly that of NH₃ and two alkanes, which it binds too weakly or not at all. In rev-vdW-DF2, 7 differences between them of over 0.2 eV (0.61 on average) were 25% off, and 100% had the right sign. So rev-vdW-DF2 missed our pass mark (0.2 eV and 25%, with differences under 50% off and 85% right in sign). Trends between faces are barely tested. No measured case had a halogen, a precursor or a large ligand, or was on Mo or a compound.", "Against the 7 densest layers seen in vacuum on Ru and Rh, the mean absolute error was 0.10 of a layer (17% of the mean size) in rev-vdW-DF2, 0.14 (23%) in r²SCAN+rVV10, 0.10 (17%) in optB88-vdW and 0.08 (14%) in RPBE. Ours end where one more molecule binds by under 30 kT, partly at assumed temperatures, and Cl's and Br's were 56% and 31% too dense in rev-vdW-DF2, though slow sticking may limit the measured ones. Against 2 measured falls of binding with coverage on Ru, the mean absolute error was 0.18 eV (41% of the mean size) in rev-vdW-DF2, 0.15 (34%) in r²SCAN+rVV10, 0.18 (40%) in optB88-vdW and 0.07 (16%) in RPBE. So rev-vdW-DF2 met our pass mark (20% in the layers, and 0.2 eV and 50% in the falls). No measured case was of a large ligand, or on Mo or a compound.", "For 42 random fragments and faces, a search twice as long from another seed differed by 0.010 eV a copy on average over 216 counts (4% of their mean change with coverage), and 0.24 at worst, where no atom of the slab had moved by over 0.8 Å. Where one had, it was 0.037 eV a copy on average over 69 counts (11% of their mean change with coverage), and 0.23 at worst.", "In 54 random cases with no spin in the narrower cells, VASP's r²SCAN+rVV10 gave the changes in a copy's mean energy with coverage within 0.011 eV of this program's on average (2.4% of their mean size), and 0.05 eV at worst."], "search": "At each count the learned potential PET-MAD began 48 to 80 relaxations, of ordered and random arrangements and of changes to the lowest. Another learned potential also ranked the lowest, with short anneals. DFT relaxed up to 4 of each count, and a lower one may exist.", "reaction": "½ Cl2(g) → Cl*", "how_to_read": "A further copy's energy is the mean for those added since the row before. Structures have z from the clean slab's highest atom. Only the last listed copy vibrates, with everything else still, and it needn't be a typical one.", "clean_face_in_rev-vdW-DF2": {"sides_Å": [[10.78, 0.0], [-4.15, 9.96]], "repeats_of_its_smallest_cell": 12, "work_function_eV": 3.17, "highest_atoms_Å": "Ti 2.91 7.05 -2.17; Ti 5.40 5.39 -2.17; Ti 7.89 3.73 -2.17; Ti -1.24 6.22 -2.17; Ti 1.25 4.56 -2.17; Ti 3.74 2.90 -2.17; Ti 6.23 1.24 -2.17; Ti 4.57 9.54 -2.17; Ti -0.40 2.08 -2.17; Ti 2.08 0.42 -2.17; Ti 0.42 8.71 -2.17; Ti 7.06 7.88 -2.17; N 2.50 9.13 -2.15; N 4.99 7.47 -2.14; N 7.48 5.81 -2.15; N -1.65 8.30 -2.14; N 0.84 6.64 -2.14; N 3.33 4.98 -2.15; N 5.82 3.32 -2.14; N 8.31 1.66 -2.14; N -0.82 4.15 -2.15; N 1.67 2.49 -2.15; N 4.16 0.83 -2.15; N 0.01 0.00 -2.14; Ti 2.50 9.13 -0.15; Ti 4.99 7.47 -0.15; Ti 7.48 5.81 -0.15; Ti -1.65 8.30 -0.15; Ti 0.84 6.64 -0.15; Ti 3.33 4.98 -0.15; Ti 5.82 3.32 -0.15; Ti 8.31 1.66 -0.15; Ti -0.82 4.15 -0.15; Ti 1.67 2.49 -0.15; Ti 4.16 0.83 -0.15; Ti 0.01 0.00 -0.15; N 2.91 7.05 0.00; N 5.40 5.39 0.00; N 7.89 3.73 0.00; N -1.23 6.22 0.00; N 1.25 4.56 0.00; N 3.74 2.90 0.00; N 6.23 1.24 0.00; N 4.57 9.54 0.00; N -0.41 2.07 0.00; N 2.08 0.41 0.00; N 0.42 8.71 0.00; N 7.06 7.88 0.00"}, "layers": [{"copies": 1, "per_nm²": 0.9, "each_further_copy_eV": {"rev-vdW-DF2": -2.54, "r²SCAN+rVV10": -2.9, "optB88-vdW": -2.65, "RPBE": -2.32, "range": "0.58 eV, 22% of their mean size (0.36 eV without RPBE)", "signs": "agree"}, "in_rev-vdW-DF2": {"copies_by_their_bonds": {"Cl to 1 Ti": 1}, "bonds_to_the_slab_Å": {"Cl–Ti": "2.36"}, "mean_bader_charge_e": -0.68, "work_function_eV": 4.11, "largest_move_of_a_slab_atom_Å": 0.22, "the_last_copy's_wavenumbers_cm-1": "79 80 255", "structure_Å": "Cl 5.82 3.32 2.43"}}, {"copies": 4, "per_nm²": 3.7, "each_further_copy_eV": {"rev-vdW-DF2": -2.31, "r²SCAN+rVV10": -2.62, "optB88-vdW": -2.41, "RPBE": -2.01, "range": "0.61 eV, 26% of their mean size (0.31 eV without RPBE)", "signs": "agree"}, "mean_of_all_copies_eV": {"rev-vdW-DF2": -2.37, "r²SCAN+rVV10": -2.69, "optB88-vdW": -2.47, "RPBE": -2.09}, "in_rev-vdW-DF2": {"copies_by_their_bonds": {"Cl to 1 Ti": 4}, "bonds_to_the_slab_Å": {"Cl–Ti": "2.28"}, "to_the_nearest_other_copy_Å": "4.22", "mean_bader_charge_e": -0.57, "work_function_eV": 5.66, "largest_move_of_a_slab_atom_Å": 0.27, "the_last_copy's_wavenumbers_cm-1": "83 84 293", "structure_Å": "Cl 0.85 6.63 2.40; Cl 4.98 7.47 2.40; Cl 8.31 1.66 2.40; Cl 1.66 2.49 2.40"}}, {"copies": 6, "per_nm²": 5.6, "each_further_copy_eV": {"rev-vdW-DF2": -2.06, "r²SCAN+rVV10": -2.33, "optB88-vdW": -2.17, "RPBE": -1.64, "range": "0.69 eV, 34% of their mean size (0.27 eV without RPBE)", "signs": "agree"}, "mean_of_all_copies_eV": {"rev-vdW-DF2": -2.27, "r²SCAN+rVV10": -2.57, "optB88-vdW": -2.37, "RPBE": -1.94}, "in_rev-vdW-DF2": {"copies_by_their_bonds": {"Cl to 1 Ti": 6}, "bonds_to_the_slab_Å": {"Cl–Ti": "2.24 to 2.25"}, "to_the_nearest_other_copy_Å": "3.48 to 4.06", "mean_bader_charge_e": -0.53, "work_function_eV": 6.08, "largest_move_of_a_slab_atom_Å": 0.29, "the_last_copy's_wavenumbers_cm-1": "86 103 304", "structure_Å": "Cl 1.05 6.50 2.37; Cl 5.61 3.46 2.37; Cl 4.99 7.47 2.38; Cl 8.51 1.52 2.37; Cl 1.67 2.49 2.38; Cl -1.86 8.44 2.37"}}, {"copies": 8, "per_nm²": 7.5, "each_further_copy_eV": {"rev-vdW-DF2": -1.74, "r²SCAN+rVV10": -1.98, "optB88-vdW": -1.85, "RPBE": -1.17, "range": "0.81 eV, 48% of their mean size (0.24 eV without RPBE)", "signs": "agree"}, "mean_of_all_copies_eV": {"rev-vdW-DF2": -2.13, "r²SCAN+rVV10": -2.42, "optB88-vdW": -2.24, "RPBE": -1.74}, "in_rev-vdW-DF2": {"copies_by_their_bonds": {"Cl to 1 Ti": 8}, "bonds_to_the_slab_Å": {"Cl–Ti": "2.22 to 2.24"}, "to_the_nearest_other_copy_Å": "3.37 to 3.85", "mean_bader_charge_e": -0.49, "work_function_eV": 6.25, "largest_move_of_a_slab_atom_Å": 0.31, "the_last_copy's_wavenumbers_cm-1": "98 115 309", "structure_Å": "Cl 3.02 5.19 2.34; Cl 5.82 3.32 2.38; Cl -0.82 4.54 2.34; Cl 1.68 2.10 2.34; Cl 8.62 1.45 2.34; Cl 5.35 7.61 2.34; Cl -1.65 8.30 2.35; Cl 2.14 8.98 2.34"}}, {"copies": 10, "per_nm²": 9.3, "each_further_copy_eV": {"rev-vdW-DF2": -1.25, "r²SCAN+rVV10": -1.45, "optB88-vdW": -1.33, "RPBE": -0.52, "range": "0.93 eV, 82% of their mean size (0.20 eV without RPBE)", "signs": "agree"}, "mean_of_all_copies_eV": {"rev-vdW-DF2": -1.96, "r²SCAN+rVV10": -2.23, "optB88-vdW": -2.06, "RPBE": -1.5}, "in_rev-vdW-DF2": {"copies_by_their_bonds": {"Cl to 1 Ti": 10}, "bonds_to_the_slab_Å": {"Cl–Ti": "2.19 to 2.23"}, "to_the_nearest_other_copy_Å": "3.03 to 3.25", "mean_bader_charge_e": -0.45, "work_function_eV": 6.25, "largest_move_of_a_slab_atom_Å": 0.31, "the_last_copy's_wavenumbers_cm-1": "110 152 315", "structure_Å": "Cl 2.42 9.20 2.33; Cl -1.70 8.29 2.35; Cl 3.47 4.56 2.32; Cl 7.85 2.01 2.30; Cl 7.43 5.40 2.34; Cl 0.92 6.56 2.33; Cl -0.36 3.80 2.30; Cl 5.04 7.48 2.35; Cl 4.01 1.25 2.32; Cl 0.05 0.41 2.34"}}, {"copies": 12, "per_nm²": 11.2, "each_further_copy_eV": {"rev-vdW-DF2": -0.97, "r²SCAN+rVV10": -1.16, "optB88-vdW": -1.02, "RPBE": -0.13, "range": "1.03 eV, 126% of their mean size (0.19 eV without RPBE)", "signs": "agree"}, "mean_of_all_copies_eV": {"rev-vdW-DF2": -1.79, "r²SCAN+rVV10": -2.05, "optB88-vdW": -1.88, "RPBE": -1.27}, "in_rev-vdW-DF2": {"copies_by_their_bonds": {"Cl to 1 Ti": 8, "Cl to 2 Ti": 4}, "bonds_to_the_slab_Å": {"Cl–Ti": "2.20 to 2.42"}, "to_the_nearest_other_copy_Å": "2.99", "mean_bader_charge_e": -0.45, "work_function_eV": 6.03, "largest_move_of_a_slab_atom_Å": 0.49, "the_last_copy_is_bonded": "Cl to 2 Ti", "the_last_copy's_wavenumbers_cm-1": "180 233 270", "structure_Å": "Cl 2.43 9.17 2.30; Cl 1.74 2.44 2.30; Cl -0.82 9.54 2.25; Cl 3.40 4.93 2.30; Cl 8.24 1.71 2.30; Cl 6.65 4.56 2.25; Cl 0.77 6.68 2.30; Cl -0.89 4.19 2.30; Cl 5.06 7.42 2.30; Cl 4.99 2.07 2.25; Cl 0.08 -0.05 2.30; Cl -2.48 7.05 2.25"}}, {"copies": 13, "per_nm²": 12.1, "each_further_copy_eV": {"rev-vdW-DF2": 1.72, "r²SCAN+rVV10": 1.72, "optB88-vdW": 1.75, "RPBE": 2.56, "range": "0.84 eV, 43% of their mean size (0.03 eV without RPBE)", "signs": "agree"}, "mean_of_all_copies_eV": {"rev-vdW-DF2": -1.52, "r²SCAN+rVV10": -1.76, "optB88-vdW": -1.6, "RPBE": -0.98}, "in_rev-vdW-DF2": {"copies_by_their_bonds": {"Cl to 2 Ti": 7, "Cl to 1 Ti": 6}, "bonds_to_the_slab_Å": {"Cl–Ti": "2.20 to 2.48"}, "to_the_nearest_other_copy_Å": "2.65 to 3.01", "mean_bader_charge_e": -0.44, "work_function_eV": 5.89, "largest_move_of_a_slab_atom_Å": 0.66, "the_last_copy_is_bonded": "Cl to 2 Ti", "the_last_copy's_wavenumbers_cm-1": "213 252 272", "structure_Å": "Cl 2.56 9.23 2.29; Cl -0.89 4.05 2.29; Cl -2.25 6.75 2.30; Cl -0.45 9.45 2.30; Cl 3.33 4.98 2.29; Cl 5.06 7.56 2.29; Cl 1.61 2.38 2.29; Cl -3.18 9.31 2.23; Cl 0.84 6.64 2.29; Cl 7.35 2.30 2.23; Cl 9.55 0.83 2.18; Cl 6.42 4.87 2.30; Cl 4.62 2.17 2.30"}}, {"copies": 14, "per_nm²": 13.0, "each_further_copy_eV": {"rev-vdW-DF2": 2.3, "r²SCAN+rVV10": 2.34, "optB88-vdW": 2.33, "RPBE": 3.11, "range": "0.81 eV, 32% of their mean size (0.04 eV without RPBE)", "signs": "agree"}, "mean_of_all_copies_eV": {"rev-vdW-DF2": -1.25, "r²SCAN+rVV10": -1.47, "optB88-vdW": -1.32, "RPBE": -0.68}, "in_rev-vdW-DF2": {"copies_by_their_bonds": {"Cl to 2 Ti": 10, "Cl to 1 Ti": 4}, "bonds_to_the_slab_Å": {"Cl–Ti": "2.20 to 2.48"}, "to_the_nearest_other_copy_Å": "2.57 to 3.01", "mean_bader_charge_e": -0.44, "work_function_eV": 5.79, "largest_move_of_a_slab_atom_Å": 0.67, "the_last_copy_is_bonded": "Cl to 2 Ti", "the_last_copy's_wavenumbers_cm-1": "231 256 345", "structure_Å": "Cl 4.94 4.39 2.29; Cl 3.98 0.95 2.29; Cl 2.39 9.20 2.24; Cl 7.65 5.69 2.29; Cl -0.10 5.21 2.24; Cl 0.95 1.43 2.24; Cl 5.10 7.39 2.24; Cl -0.32 7.90 2.29; Cl -2.98 8.70 2.29; Cl 2.43 6.33 2.39; Cl 6.70 2.25 2.29; Cl 9.20 0.31 2.39; Cl 2.37 3.56 2.24; Cl 9.27 3.07 2.24"}}, {"copies": 16, "per_nm²": 14.9, "each_further_copy_eV": {"rev-vdW-DF2": 3.16, "r²SCAN+rVV10": 3.39, "optB88-vdW": 3.22, "RPBE": 4.01, "range": "0.85 eV, 25% of their mean size (0.23 eV without RPBE)", "signs": "agree"}, "mean_of_all_copies_eV": {"rev-vdW-DF2": -0.7, "r²SCAN+rVV10": -0.86, "optB88-vdW": -0.76, "RPBE": -0.1}, "in_rev-vdW-DF2": {"copies_by_their_bonds": {"Cl to 2 Ti": 12, "Cl to 1 Ti": 4}, "bonds_to_the_slab_Å": {"Cl–Ti": "2.22 to 2.46"}, "to_the_nearest_other_copy_Å": "2.68 to 2.72", "mean_bader_charge_e": -0.4, "work_function_eV": 5.52, "largest_move_of_a_slab_atom_Å": 0.72, "the_last_copy_is_bonded": "Cl to 2 Ti", "the_last_copy's_wavenumbers_cm-1": "193 262 310", "structure_Å": "Cl 5.82 3.32 2.18; Cl 4.16 0.83 2.18; Cl 7.48 5.81 2.18; Cl -1.65 8.30 2.18; Cl 8.53 3.30 2.38; Cl 6.88 0.82 2.38; Cl -0.59 5.79 2.38; Cl 1.07 8.28 2.38; Cl 3.74 8.30 2.42; Cl 2.08 5.81 2.42; Cl 9.55 0.83 2.42; Cl 0.42 3.32 2.42; Cl 3.10 3.33 2.38; Cl 1.44 0.84 2.38; Cl 4.76 5.82 2.38; Cl 6.42 8.31 2.38"}}], "denser_layers": "The search stopped once further copies bound over 3.5 eV more weakly than a lone one on PET-MAD. Beyond 12 in the cell further copies bind over 3.5 eV more weakly than a lone one in rev-vdW-DF2, so those rows are forced packings. A real layer may saturate well before that.", "lower_structures": ["In rev-vdW-DF2, with 13 in the cell, a start in which a copy rose out of contact with the slab ended 0.94 eV a cell lower, so that layer is at best metastable."], "whether_the_methods_agree_on_further_copies": {"margin_eV": 0.05, "on_each_member's_sign": {"agree": 9, "disagree": 0}, "on_each_pair's_order": {"agree": 36, "disagree": 0}}, "run_times": ["a search for a fragment's layers with the learned potential PET-MAD (112 atoms): 1,387 s on 16 vCPUs (Intel Xeon).", "anneals by molecular dynamics, and relaxations with a learned potential, and not DFT, 9 runs (97 to 112 atoms): 96 to 145 s each on one shared H100.", "relaxations with a learned potential, and not DFT, 9 runs (97 to 112 atoms): 1 to 2 s each on one shared H100.", "rev-vdW-DF2 relaxation of a slab in our DFT code, 27 runs (96 to 112 atoms): 39 to 290 s each on 16 vCPUs (AMD EPYC, Intel Xeon).", "rev-vdW-DF2 single point on a slab in our DFT code, with a search for lower electronic states, 11 runs (96 to 112 atoms): 50 to 1,130 s each on 16 vCPUs (AMD EPYC, Intel Xeon).", "r²SCAN+rVV10 single point on a slab in our DFT code, with a search for lower electronic states, 10 runs (96 to 112 atoms): 116 to 506 s each on 16 vCPUs (AMD EPYC, Intel Xeon).", "optB88-vdW single point on a slab in our DFT code, with a search for lower electronic states, 10 runs (96 to 112 atoms): 34 to 151 s each on 16 vCPUs (AMD EPYC, Intel Xeon).", "RPBE single point on a slab in our DFT code, with a search for lower electronic states, 10 runs (96 to 112 atoms): 35 to 58 s each on 16 vCPUs (AMD EPYC, Intel Xeon).", "rev-vdW-DF2 force constants of an adsorbate by finite differences in our DFT code, 9 runs (97 to 112 atoms): 78 to 210 s each on 16 vCPUs (AMD EPYC, Intel Xeon)."]}